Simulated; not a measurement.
{"property": "migration barrier of a dopant or an impurity", "host": "BAs", "host_structure": "zinc-blende", "guest": "Mn", "defect": "interstitial Mn", "charge": 0, "unpaired_electrons": 3, "choice_of_charge": "A rough first look in r²SCAN tried the charges +3, +2, +1 and 0, and set aside +3, for which it had no lowest form that held its carriers. This one was taken as the lowest of the rest over part of the gap. It needn't be the stable one at a given Fermi level.", "definition": "The highest point of the lowest path that was found on which the guest can travel without end in at least one direction, counted from the defect's lowest form (a form is a relaxed local minimum), at a fixed charge and spin. As for diffusion in equilibrium, the path needn't pass through that form, though a guest that starts there has to get out of it first. The guest may take a host atom's site while that atom stays beside it (within 3.3 Å for the lowest form, unless the path has a lower one, and about 4.7 Å on the way, or 0.3 Å more in the larger cell). It leaves out the energy to form the defect, and any trapping at others.", "method": "Plane-wave PAW DFT in our DFT code, on the host's r²SCAN lattice, with the supercell fixed and all atoms free. Forms were relaxed from many starts and joined by climbing-image elastic bands, in r²SCAN at 420 eV, in 64 sites with 2×2×2 k-points. The search then went on from its low forms and hops in 216 sites with one mean-value k-point. In all it took 83 relaxations and 43 bands in r²SCAN. r²SCAN's barrier is from single points on the deciding structures, at 520 eV with 2×2×2 k-points. HSE06's adds to each of those the change from r²SCAN to HSE06 in the 64-site cell, where both relaxed the forms and the bands. HSE06 had no search of its own. The number of unpaired electrons was held, and a path on which it changes could be lower. There is no zero-point, thermal, spin–orbit or added dispersion term.", "known_errors": "Against measured barriers of interstitials, r²SCAN missed 13 in covalent semiconductors, mostly silicon, by 0.11 eV on average (at worst 0.75 too low); 5 of H, Li and He in TiO₂, SnO₂ and In₂O₃ by 0.42 eV on average (at worst 1.15 too low); and 10 loosely measured ones, most in nitrides, by 0.43 eV on average (at worst 1.15 too low). HSE06 did about as well. None was of a halogen or in HfO₂, ZrO₂ or Al₂O₃, and a measured barrier can include trapping or be along a harder direction. The search can miss a lower form or path. A second one, with other random starts and twice the effort, moved 3 of 97 barriers by over 0.1 eV. VASP, on the same structures, came within 0.02 eV of 18 r²SCAN barriers of closed-shell defects in hosts with a gap, on average, and 0.11 at worst.", "migration_barrier_eV": {"r2SCAN": 1.84, "HSE06": 1.8}, "r2SCAN_barrier_is_for_travel": "in all three dimensions", "directions": {"about": "These are r²SCAN's as relaxed, and those by extent count from form A. Directions and planes are in the conventional cell, and stand for their equivalents, which together may span more dimensions than one path does. All but the lowest had a lighter search, and so are upper bounds.", "r2SCAN_barriers_by_extent_of_travel_eV": {"in all three dimensions": 1.84}}, "path": {"about": "Structures and energies here are r²SCAN's as relaxed, before the final single points, and energies count from form A. A letter stands for all of a form's copies by symmetry, and a hop may be taken either way. Up to five of the lowest forms are listed, with those on the path. Other atoms than those named may lie well off their sites.", "forms": {"A": {"r2SCAN_energy_eV": 0.0, "is": "Mn between the sites. Nearest to the guest are 4 B at 2.09 to 2.18 Å and 6 As at 2.45 to 2.52 Å."}, "B": {"r2SCAN_energy_eV": 1.49, "is": "Mn between the sites. Nearest to the guest are 1 B at 2.18 Å, 4 As at 2.23 to 2.27 Å and 5 B at 2.44 to 2.60 Å."}}, "hops": [{"hop": 1, "between": ["A", "B"], "largest_moves": "Mn by 2.0 Å", "r2SCAN_energies_along_it_eV": [0.04, 0.01, 0.69, 1.45, 1.84, 1.49], "is_the_highest": true, "its_moments_or_occupations_change_on_the_way": true}], "a_sequence_of_hops_that_repeats": [1, 1], "at_the_highest_saddle": "Nearest to the guest are 2 B at 2.07 to 2.13 Å, 3 As at 2.18 to 2.31 Å and 1 B at 2.35 Å."}, "other_spins_with_energies_over_this_lowest_form": [{"unpaired_electrons": 1, "lowest_form_eV": {"r2SCAN_in_the_smaller_cell": 0.3}, "top_of_its_path_eV": {"r2SCAN_in_the_smaller_cell": 2.5}}], "r2SCAN_as_relaxed_by_sites_in_the_supercell_eV": {"64": 1.89, "216": 1.84, "64, for the larger cell's form and saddle": 1.89}, "structures": {"about": "The cells are the host's r²SCAN ones. The atoms are those within 4.5 Å of the guest, in Å from it, as r²SCAN relaxed them. The saddle needn't lie beside the lowest form.", "space_group": "F-43m (216)", "conventional_cell_ang": [[4.784, 0.0, 0.0], [0.0, 4.784, 0.0], [0.0, 0.0, 4.784]], "supercell_ang": [[0.0, -14.351, 0.0], [-14.351, 0.0, 0.0], [0.0, 0.0, -14.351]], "lowest_form": ["Mn 0.00 0.00 0.00", "B -1.23 1.23 -1.16", "B 1.17 1.24 1.24", "B -1.24 -1.17 1.25", "B 1.26 -1.26 -1.26", "As 0.03 -0.02 -2.45", "As 0.02 -2.46 -0.02", "As 2.46 -0.02 -0.02", "As -2.52 0.01 0.02", "As -0.01 2.52 0.02", "As -0.01 0.01 2.52", "B -1.21 -1.21 -3.59", "B 1.21 1.21 -3.59", "B -1.21 -3.60 -1.20", "B 3.60 1.21 -1.20", "B 1.21 -3.60 1.22", "B 3.60 -1.21 1.22", "B -3.62 -1.21 -1.20", "B 1.21 3.62 -1.20", "B 1.21 -1.21 3.63", "B -3.63 1.22 1.23", "B -1.22 3.63 1.23", "B -1.22 1.23 3.64", "As -2.40 -2.39 -2.38", "As 2.39 2.40 -2.38", "As -2.39 2.40 -2.38", "As 2.39 -2.39 2.41", "As -2.39 -2.39 2.40", "As 2.40 2.40 2.40", "As -2.40 2.41 2.41", "As 2.42 -2.42 -2.42"], "highest_saddle": ["Mn 0.00 0.00 0.00", "B -0.37 -0.22 2.03", "B -0.15 2.08 -0.46", "As -1.74 0.96 0.91", "As 1.19 -1.76 0.69", "As 1.09 0.91 -1.82", "B 2.26 -0.39 -0.50", "As -1.38 -1.52 -1.63", "B -2.68 -0.33 -0.41", "B -0.16 -2.80 -0.48", "B -0.18 -0.33 -2.89", "As 0.95 0.89 3.14", "As 1.01 3.27 0.74", "B 2.18 2.05 1.94", "As 3.38 0.85 0.74", "As -1.42 -1.53 3.15", "As -1.40 3.24 -1.63", "B -2.74 2.20 2.05", "As 3.42 -1.55 -1.69", "B 2.26 -2.80 2.01", "As -3.83 -1.55 0.76", "As -1.39 -3.93 0.75", "B -2.60 -2.73 1.94", "As -3.81 0.87 -1.65", "B 2.27 2.12 -2.91", "B -2.59 2.05 -2.83", "As -1.41 0.87 -4.05", "As 1.01 -3.96 -1.68", "As 1.00 -1.54 -4.06"]}, "warnings_in_any_run_including_those_set_aside": {"cutoff_below_recommended": "The cutoff of 420 eV is below the recommended 500 eV.", "changed_orbitals": "An atom's p, d or f electrons moved to other orbitals or atoms between two SCF runs.", "neb_electronic_states": "The barrier may be based on energies from two different electronic states.", "neb_end_point": "The last end point has a residual force of 0.0683 eV/Å, so the barrier from this end point is underestimated.", "changed_spin": "The magnetic moment of an atom or the cell changed by 1.3 Bohr magnetons between two SCF runs.", "lost_moment": "An atom or the cell lost its initial magnetic moment.", "barrier_in_doubt": "The barrier may be inaccurate."}, "run_times": ["a first look at one charge, with several r²SCAN relaxations side by side, in our DFT code (65 atoms): 1,152 s on 16 vCPUs (AMD EPYC).", "a stretch of the search, which is many r²SCAN relaxations and elastic bands, in our DFT code, 8 runs (65 atoms): 2,516 to 6,565 s each on 16 vCPUs (AMD EPYC).", "r²SCAN single point, in our DFT code, 6 runs (65 atoms): 34 to 55 s each on 16 vCPUs (AMD EPYC).", "a stretch of the search, which is many r²SCAN relaxations and elastic bands, in our DFT code (217 atoms): 3,261 s on 32 vCPUs (AMD EPYC).", "r²SCAN single point, at the higher cutoff and on the finer mesh, in our DFT code, 2 runs (217 atoms): 410 to 444 s each on 16 vCPUs (AMD EPYC).", "relaxations in r²SCAN and then in HSE06, in our DFT code (65 atoms): 386 s on 16 vCPUs (AMD EPYC).", "elastic bands in r²SCAN and then in HSE06, with their ends' relaxations, in our DFT code (65 atoms): 1,683 s on 16 vCPUs (AMD EPYC).", "elastic bands in r²SCAN and then in HSE06, with their ends' relaxations, in our DFT code (65 atoms): 1,647 s on 32 vCPUs (AMD EPYC).", "HSE06 single point, in our DFT code (65 atoms): 282 s on 16 vCPUs (AMD EPYC)."]}